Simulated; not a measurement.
{"formula": "LaMoO4", "space_group": "I4_1/a", "property": "Bader charges", "method": {"name": "r²SCAN+U (U = 2.7 eV on Mo), with Bader's analysis of the density", "program": "our DFT code", "known_error": "In our tests on over 100 crystals, our DFT code's and VASP's mean charges of an element differed by 0.01 e in the median, and by about 0.3 e at most, in perchlorates, where our DFT code's match a calculation with all the electrons."}, "notes": ["A Bader charge is not an oxidation state: in a salt it's usually smaller, and in an alloy it also counts how the atoms share the space.", "Our own script averages the atoms' charges, and gives any maximum of the density on a bond between two like atoms of a non-metal or metalloid to those atoms.", "The remaining notes are on the crystal's structure and ground state.", "The gap in r²SCAN+U may be too narrow, but a U on Mo or W can also open a gap in a crystal that is really a metal.", "r²SCAN+U can choose the wrong magnetic order, or give one to a crystal that really has none.", "A U can give moments to a compound with one d electron that really has none, as it does the metal SrVO₃, and VO₂, whose ions really pair."], "caution": "The crystal's structure or ground state is in some doubt; see the notes after the results.", "values": {"mean_charges_e": {"La": 2.25, "Mo": 2.54, "O": -1.2}, "mean_basin_volumes_Å3": {"La": 17.6, "Mo": 11.3, "O": 14.1}}, "structure": {"origin_choice": 2, "cell": {"a": 5.411, "c": 11.665}, "sites": [["La", "4a", 0, 0.25, 0.125], ["Mo", "4b", 0, 0.25, 0.625], ["O", "16f", 0.1552, 0.0019, 0.2963]], "relaxed_in": "r²SCAN+U (U = 2.7 eV on Mo)", "starting_structure": "a calculated one from the Alexandria database"}, "ground_state": {"method": "r²SCAN+U", "program": "our DFT code", "energy_above_hull_meV_per_atom": 24, "magnetic_order": "ferromagnetic", "kind_of_order_is_decided_in_this_method": false}, "notes_on_the_results": {"notes": ["The remaining notes are on the crystal's structure and ground state.", "Another structure of this formula, one from Alexandria in space group C2/c, lies 14 meV per atom below the crystal.", "The magnetic order is undecided, since the lowest states are too close to rank with confidence.", "The gap depends on the order: in r²SCAN+U and on the same k-points, another state, with opposed spins and no net moment, has a gap that is 0.09 eV wider."]}, "run_times": {"this_property": ["Our DFT code, r²SCAN+U single point with Bader charges (12 atoms, 256 k-points, spin-polarised): 12 s on 16 vCPUs (AMD EPYC)."]}}